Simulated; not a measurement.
{"formula": "BiSc3(BO3)4", "space_group": "R32", "property": "Seebeck coefficient against doping and temperature", "of": {"carriers": "holes"}, "method": {"name": "Boltzmann equation at a constant relaxation time, on HSE06's bands with spin–orbit coupling, as our own script fitted them to its levels and r²SCAN's", "program": "The DFT code and BoltzTraP2 26.3.1", "known_error": "In our only tests with gaps over 1 eV in r²SCAN, on three oxides and TiCoSb, whose gaps reach 2.2 eV, it fell short of all 14 measured coefficients, typically by a third."}, "notes": ["BoltzTraP2 interpolated the bands from 102 k-points that symmetry leaves distinct, and misses further points near the edges by about 1 meV.", "Each mass is that of one parabolic band with as many holes and the same conductivity or Seebeck coefficient.", "The values without an axis are for grains of all orientations side by side.", "While one sign of carrier conducts, the coefficient depends on how the relaxation time changes with energy, and not on its length. The second set of values has scattering in proportion to the density of states, which in doped crystals missed measurements by more, nearly always falling short, and sometimes had the wrong sign.", "The highest power factor is sought among the dopings of 10¹⁷ to 10²¹ per cm³ that give the coefficient the carriers' own sign, and leave the Fermi level within 0.5 eV of the gap.", "Doping only moves the Fermi level in the static crystal's bands, which is crude at 10²¹ per cm³. Phonon drag and polarons are left out, and whether the crystal can be so doped or so heated isn't calculated.", "The remaining notes are on the crystal's structure and ground state.", "With spin–orbit coupling a gap in r²SCAN is usually too narrow, so it needn't be nearer the real one than the gap without."], "structure": {"cell": {"a": 9.813, "c": 7.91}, "sites": [["Bi", "3a", 0, 0, 0], ["Sc", "9d", 0.5478, 0, 0], ["B", "3b", 0, 0, 0.5], ["B", "9e", 0.4525, 0, 0.5], ["O", "9e", 0.5921, 0, 0.5], ["O", "9e", 0.8597, 0, 0.5], ["O", "18f", 0.019, 0.2108, 0.179]], "relaxed_in": "r²SCAN", "starting_structure": "a calculated one from the Alexandria database"}, "values": {"net_doping_per_cm3": [1e+18, 1e+19, 1e+20, 1e+21], "seebeck_coefficient_microvolt_per_K": {"300 K": [680, 482, 285, 105], "600 K": [751, 553, 355, 161], "900 K": [780, 582, 383, 184]}, "seebeck_coefficient_with_scattering_by_density_of_states_microvolt_per_K": {"300 K": [640, 442, 246, 66], "600 K": [718, 519, 322, 138], "900 K": [763, 565, 367, 176]}, "seebeck_coefficient_by_axis_microvolt_per_K": {"a": {"300 K": [677, 479, 282, 104], "600 K": [748, 550, 352, 159], "900 K": [778, 580, 382, 183]}, "c": {"300 K": [697, 499, 301, 115], "600 K": [765, 567, 368, 173], "900 K": [790, 591, 393, 192]}}, "conductivity_over_relaxation_time_1e18_per_ohm_m_s": {"300 K": [0.0076, 0.076, 0.77, 7.3], "600 K": [0.0068, 0.068, 0.67, 6.2], "900 K": [0.0058, 0.058, 0.57, 5.3]}, "conductivity_over_relaxation_time_by_axis_1e18_per_ohm_m_s": {"a": {"300 K": [0.0099, 0.099, 0.99, 9.3], "600 K": [0.0086, 0.086, 0.85, 7.8], "900 K": [0.0073, 0.073, 0.72, 6.7]}, "c": {"300 K": [0.0031, 0.031, 0.32, 3.4], "600 K": [0.0031, 0.031, 0.31, 3.0], "900 K": [0.0028, 0.028, 0.28, 2.7]}}, "fermi_level_below_the_valence_band_top_eV": {"300 K": [-0.14, -0.08, -0.02, 0.07], "600 K": [-0.34, -0.22, -0.1, 0.04], "900 K": [-0.55, -0.38, -0.19, 0.0]}, "conductivity_mass_in_electron_masses": {"300 K": [3.7, 3.7, 3.7, 3.9], "600 K": [4.2, 4.2, 4.2, 4.5], "900 K": [4.9, 4.9, 4.9, 5.3]}, "seebeck_mass_in_electron_masses": {"300 K": [4.2, 4.2, 4.2, 3.8], "600 K": [3.7, 3.7, 3.6, 3.4], "900 K": [3.1, 3.1, 3.0, 2.8]}, "highest_power_factor_over_relaxation_time_1e10_W_per_m_K2_s": {"300 K": 9.0, "600 K": 16, "900 K": 18}, "doping_at_that_power_factor_per_cm3": {"300 K": 5e+20, "600 K": 8e+20, "900 K": 1e+21}, "seebeck_coefficient_at_that_power_factor_microvolt_per_K": {"300 K": 157, "600 K": 177, "900 K": 188}, "gap_of_these_bands_eV": 4.14}, "ground_state": {"method": "r²SCAN", "program": "dft", "energy_above_hull_meV_per_atom": 0, "magnetic_order": "none"}, "notes_on_the_results": {"notes": ["The bands are r²SCAN's, corrected by a fit to HSE06's own levels at 36 k-points. Near the edges the fit misses a point that is left out of it by about 7 meV, on average.", "The bands have a gap of 4.14 eV, against a gap of 3.28 eV in r²SCAN with spin–orbit coupling.", "Within 0.3 eV of their top, the valence bands have maxima at the zone-boundary point k = (0, 1, 0.5) (one valley). Here k is in the reciprocal axes of the conventional cell. Valleys with a barrier of under 15 meV between them count as one.", "The remaining notes are on the crystal's structure and ground state.", "Without spin–orbit coupling, a wide gap in r²SCAN of an oxide of Bi is typically within about 10% of the measured edge of absorption."]}, "run_times": {"this_property": ["r²SCAN+SOC single point with band energies, 4 runs (20 atoms, 54 k-points): from 14 s (bands at 10 k-points) to 57 s (bands at 98 k-points) on 16 vCPUs (Intel Xeon), summing to 2.0 min.", "Gaussian-process model of a hybrid's correction to the bands, 3 runs: 1 s each on 4 vCPUs (AMD EPYC), summing to 3 s.", "HSE06+SOC single point with band energies, 3 runs (20 atoms, 3×3×3 k-mesh, light settings): from 3.3 min to 7.2 min (both of those: bands at 9 k-points) on 16 vCPUs, summing to 16 min.", "BoltzTraP2, band interpolation and Boltzmann transport (20 atoms, 14 bands, 102 irreducible k-points): 5 s on 4 vCPUs (AMD EPYC).", "BoltzTraP2, band interpolation and search for valleys (20 atoms, 14 bands, 102 irreducible k-points): 2 s on 4 vCPUs (AMD EPYC).", "Together these used 4.8 vCPU-hours."]}}